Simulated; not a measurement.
{"formula": "Ag2CdSiTe2Se2", "space_group": "C2", "property": "point defect", "of": {"defect": "Cd vacancy"}, "method": {"name": "HSE06 supercell at one k-point, with the atoms held where r²SCAN+rVV10 left them after a search in PBEsol, and corrected for its size", "program": "VASP 6.6.1, with our DFT code for the band gap and the permittivities, and pydefect 0.10.1 for the correction"}, "notes": ["Charges from +2 to −2 were calculated, in a supercell of 48 atoms whose images lie 11.4 Å apart. There, at one mean-value k-point, away from Γ, VASP relaxed 22 defect structures with PBEsol, and then, with r²SCAN+rVV10, the best at each charge that the defect held. A relaxation stops, often at its first step in the second functional, once it is predicted to gain under 4 meV more in the first or 8 meV in the second, and that gain is counted. One that runs out of steps may have up to 50 meV left. The size correction (after Kumagai and Oba) uses a static permittivity of 10.2 to 11.5 by axis.", "The remaining notes are on the crystal's structure and ground state.", "r²SCAN+rVV10 puts Cu's and Ag's filled d levels too high, so such a compound's gap is typically 0.6 to 1.1 eV too narrow, and can close.", "With spin–orbit coupling a gap in r²SCAN+rVV10 is usually too narrow, so it needn't be nearer the real one than the gap without."], "caution": "Some of these results are doubtful; see the notes after them.", "values": {"host_band_gap_eV": 1.33, "stable_charges": [0, -1, -2], "transition_levels": [{"charges": "0/-1", "above_valence_band_eV": null, "below_conduction_band_eV": null}, {"charges": "-1/-2", "above_valence_band_eV": null, "below_conduction_band_eV": null}]}, "structure": {"cell": {"a": 13.541, "b": 6.044, "c": 6.004, "beta": 114.75}, "sites": [["Ag", "4c", 0.2487, 0, 0.2842], ["Cd", "2a", 0, 0.533, 0], ["Si", "2b", 0, 0.051, 0.5], ["Te", "4c", 0.1277, 0.8039, 0.8387], ["Se", "4c", 0.1102, 0.253, 0.3738]], "relaxed_in": "r²SCAN+rVV10", "starting_structure": "a calculated one from the Open Quantum Materials Database"}, "ground_state": {"method": "r²SCAN+rVV10", "program": "our DFT code", "energy_above_hull_meV_per_atom": 60, "magnetic_order": "none"}, "notes_on_the_results": {"notes": ["VASP then ran HSE06 on three of the defect's structures and on the perfect cell, with the atoms held. Those are the states that were stable in r²SCAN or might become so, and the hybrid hasn't tested any other charge. The valence-band top is the perfect cell's highest level, moved by r²SCAN's step from its k-point to the true top, and the gap of 1.3 eV is HSE06's by our DFT code. These values leave out spin–orbit coupling, which narrows the ground state's gap by 0.11 eV.", "A carrier is widely spread in the hybrid. In so small a cell its exchange with itself and the size correction then make its level too deep, so that isn't settled. In our tests such acceptors came out 0.15 to 0.35 eV deeper than measured.", "As the Fermi level rises through the gap, the defect's charge goes from 0 to −1, then −2. (0/−1) isn't settled, and came out 0.21 eV above the valence-band top and 1.12 eV below the conduction-band bottom. (−1/−2) isn't settled, and came out 0.53 eV above the valence-band top and 0.80 eV below the conduction-band bottom. No positive state was found to be stable in the gap.", "Counting from the valence-band top, the study from r²SCAN+rVV10's energies, in the same gap, has (0/−1) at 0.10 eV; (−1/−2) at 0.37 eV.", "At a charge of −2, its 2 nearest Se (at first 2.71 Å away) move about 0.15 Å inwards, and its 2 nearest Te (at first 2.83 Å away) move about 0.3 Å inwards. At a charge of −1, with one unpaired electron and 37% of the atoms' spin on two Te, its 2 nearest Se (at first 2.71 Å away) move about 0.15 Å inwards, and its 2 nearest Te (at first 2.83 Å away) move about 0.35 Å inwards. At a charge of 0, its 2 nearest Se (at first 2.71 Å away) move about 0.15 Å inwards, and its 2 nearest Te (at first 2.83 Å away) move about 0.45 Å inwards.", "At a charge of 0 and −1 a carrier has a wide orbital, which in so small a cell gains up to 0.10 eV too much by exchange with itself, so it may be bound that much less.", "At a charge of +2 at least one starting structure didn't settle, or rearranged the whole cell, and is left out. At a charge of 0 or above, the vacancy's holes can bond the anions around it in many ways. So further starting structures brought those anions together, or moved one towards the empty site. The most promising new structures, if any, were also relaxed in r²SCAN+rVV10, and count where it finds them clearly lower. A still lower one isn't ruled out."], "on_the_method": {"known_error": "This sort of defect wasn't checked systematically, but donors' levels deeper than 0.1 eV were 0.3 eV from measured ones on average, and anion vacancies' 0.5 eV."}}, "run_times": {"this_property": ["Our DFT code, r²SCAN single point, 2 runs (8 atoms): 10 s (48 k-points) and 22 s (200 k-points) on 4 vCPUs.", "Our DFT code, r²SCAN single point with band energies, 3 runs (8 atoms, 96 k-points): from 16 s (bands at 17 k-points) to 44 s (bands at 180 k-points) on 4 vCPUs, summing to 96 s.", "Our DFT code, HSE06 single point with band energies (8 atoms, 75 k-points, bands at 2 k-points): 2.4 min on 16 vCPUs (AMD EPYC).", "Our DFT code, HSE06 single point (8 atoms, 75 k-points): 1.8 min on 16 vCPUs (AMD EPYC).", "Our DFT code, r²SCAN single point with band energies (8 atoms, 100 k-points, bands at 4 k-points): 16 s on 4 vCPUs (AMD EPYC).", "Our DFT code, r²SCAN DFPT Γ-point phonons, permittivity and Born charges with their ground state (8 atoms, 96 k-points, 648-point k-mesh for the density and further k-points of its own for the field's response): 3.2 min on 16 vCPUs (AMD EPYC).", "pydefect, finite-size charge corrections, 18 runs: 2 to 3 s each on 4 vCPUs, summing to 37 s.", "Its runs, timed or not, include those on the perfect crystal, and the semilocal search for the defect's structures."]}}